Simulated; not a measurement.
{"formula": "Sr3ZnGa2", "space_group": "Cmmm", "property": "electric field gradients and quadrupole couplings", "method": {"name": "r²SCAN", "program": "dft", "known_error": "In our tests on 74 crystals, 83 quadrupole couplings of various elements lay typically 10% from the measured ones, and within 25% four times in five, though small ones can be far off."}, "caution": "Some of these results are doubtful; see the notes after them.", "structure": {"cell": {"a": 5.488, "b": 16.481, "c": 3.885}, "sites": [["Sr", "2a", 0, 0, 0], ["Sr", "4i", 0, 0.3327, 0], ["Zn", "2c", 0.5, 0, 0.5], ["Ga", "4j", 0, 0.1668, 0.5]], "relaxed_in": "r²SCAN", "starting_structure": "a guess, made by putting other elements into a known structure and scaling its cell"}, "values": {"sites": null}, "ground_state": {"method": "r²SCAN", "program": "dft", "energy_above_hull_meV_per_atom": 89, "magnetic_order": "none"}, "notes_on_the_results": {"notes": ["The gradients are for atoms at rest. Vzz is the tensor's principal value of largest size, in 10²¹ V/m², and η its asymmetry. C_Q is the size of eQVzz/h, for ⁶⁹Ga, which has spin 3/2 and Q = +171 mb (Stone, IAEA, INDC(NDS)-0833, 2021). A site's number counts its element's sites in the structure's order. None is given as a value, since a gradient at Ga didn't settle.", "The gradient at Ga didn't settle, since its Vzz of about +0.53 changes by 0.25 on a coarser mesh of k-points.", "Vzz at other sites: Sr1 −1.11, Sr2 +0.47 (with η = 0.84, so of unsure sign), Zn −0.96.", "At another element's site that isn't called unsure, a coarser mesh of k-points may change the gradient by up to a quarter, or by 0.04 × 10²¹ V/m² where it is small."]}, "run_times": {"this_property": ["r²SCAN single point with electric field gradients (6 atoms, 2,304 k-points): 22 s on 16 vCPUs (Intel Xeon).", "r²SCAN single point with electric field gradients (6 atoms, 1,080 k-points): 40 s on 4 vCPUs (Intel Xeon).", "Together these used 8.5 vCPU-minutes."]}}